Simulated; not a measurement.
{"formula": "YMg", "space_group": "Pm-3m", "property": "relaxed structure and ground state", "method": {"name": "r²SCAN+D3", "program": "dft", "in_general": "The crystal is relaxed with density functional theory in a plane-wave PAW code, using r²SCAN+D3, with spin. That is r²SCAN, a meta-GGA functional, with the D3(BJ) correction for dispersion forces. DFT starts from a learned potential's guess (PET-MAD or PET-OMat) where that lies near the starting structure, and from the starting structure too where the guess goes far. A few collinear magnetic orders are tried wherever a moment survives, and the relaxation keeps the starting symmetry unless such an order lowers it. All this is at 0 K, for perfectly ordered crystals, without zero-point energy, spin–orbit coupling or a Hubbard U. D3 adds an attraction between pairs of atoms, whose strength goes by their elements and their numbers of neighbours. It is used with Becke–Johnson damping and without its three-body term. D4 has one, but its pair terms differ too, since they depend on charges and have other fitted numbers. In the binding between layers, chains or molecules, that difference outweighed the triples in about half of 38 crystals that we compared. For some elements the pairs' strength can change abruptly with the number of neighbours, which put steps of up to 75 meV per atom in the energies of their measured crystals as we scaled the cells. Such steps turned up with Cr, Mn, Fe, Co, Ni, Ge, Mo, Tc, Ru, Pd, In, Sn, W, Re, Tl and Pb, though seldom with some of them."}, "structure": {"cell": {"a": 3.789}, "sites": [["Y", "1a", 0, 0, 0], ["Mg", "1b", 0.5, 0.5, 0.5]], "relaxed_in": "r²SCAN+D3", "starting_structure": "a measured one from the Crystallography Open Database", "before_relaxation": {"space_group": "Pm-3m", "cell": {"a": 3.797}, "sites": [["Y", "1a", 0, 0, 0], ["Mg", "1b", 0.5, 0.5, 0.5]]}}, "values": {"volume_Å3_per_atom": 27.2, "density_g_per_cm3": 3.46, "formation_energy_eV_per_atom": -0.113, "band_gap_eV": 0.0, "magnetic_order": "none"}, "measured": ["Measured at an unlisted temperature: a = 3.797 Å (Zanicchi et al., Journal of the Less-Common Metals 142, L31, 1988; COD 1539461). The relaxed volume is 0.6% smaller."], "notes_on_the_results": {"notes": ["Relaxed YMg: space group Pm-3m, 2 atoms in the primitive cell, 27.20 Å³ per atom, 3.46 g/cm³", "Neighbours: Y has 8 Mg at 3.28 Å and 6 Y at 3.79 Å. Mg has 8 Y at 3.28 Å [cube]. The shortest Mg–Mg distance is 3.79 Å.", "Formation energy: −0.113 eV per atom, from hcp Y (space group P6_3/mmc, ferromagnetic in r²SCAN+D3, unlike the real metal; the moments lower it by about 40 meV per atom) and hcp Mg (space group P6_3/mmc).", "Magnetism: no moments. No lower state came from starting with parallel or opposed spins.", "Band gap (r²SCAN+D3): none, so it is a metal. The density of states at the Fermi level, averaged over about 0.1 eV, is 1.21 per eV per atom."]}, "run_times": {"this_calculation": ["r²SCAN+D3 single point, 9 runs: from 1 s (2 atoms, 11×11×11 k-mesh, light settings) to 17 s (4 atoms, 512 k-points, spin-polarised, light settings) on 4 vCPUs (AMD EPYC), summing to 55 s.", "r²SCAN+D3 relaxation, 2 runs (2 atoms, 3 steps): 4 s (13×13×13 k-mesh) and 6 s (4,000 k-points) on 4 vCPUs (AMD EPYC).", "r²SCAN+D3 single point with band energies (2 atoms, 864 k-points, bands at 140 k-points): 3 s on 4 vCPUs (AMD EPYC).", "s-dftd3, D3 dispersion energies at several volumes (2 atoms): 2 s on 4 vCPUs (AMD EPYC).", "Together these used 4.7 vCPU-minutes."]}}